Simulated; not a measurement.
{"material": "LaSi₂ on AlP(001)", "family": "semiconductors under one contact", "design": {"semiconductor": "AlP", "face": "(001)", "contact": "LaSi2"}, "name": "LaSi₂ on AlP(001)", "semiconductor": "AlP", "semiconductor_face": "(001)", "contact": "LaSi2", "contact_structure": "ThSi₂ type", "contact_space_group": "I4_1/amd", "spin": "none, so any magnetic order is left out", "terminating_element": null, "segregated_element": null, "method": "Periodic cells of alternating semiconductor and contact, each with two interfaces and its own orientation of the contact, which takes the strain. The learned potential PET-MAD chose each cell's endings and arrangement. Our DFT code then relaxed all but the semiconductor's middle in r²SCAN (PAW, 480 eV). A barrier joins r²SCAN's Fermi level to the bulk's HSE06 band edges through the electrostatic potential in that middle, with spin–orbit coupling in the valence edge. It and the interface energy are means of the cell's two interfaces. The interface energy is against the bulk semiconductor and the strained contact, whose strain energy is the learned potential's, at the chemical potentials given, and against the pure element for any added atoms. A relaxation has settled once its forces are under 0.12 eV/Å and the next step promises under 0.03 eV, or once they are under 0.35 eV/Å and two steps have gained under 0.03 eV.", "check_against_measurements": {"summary": "The calculated electron barriers were compared with 84 published values, for cleanly laid metals and a few silicides on 16 semiconductors, and their difference between two semiconductors under one contact was 0.42 eV off (root mean square), or 0.38 eV without two partly finished cases. Diamond, SiC, GaN and ZnO were then set aside, as their barriers had been 0.6 to 1.2 eV off in separate checks of changing the contact, and on the other eleven it was 0.30 eV off, against 0.58 eV for predicting none, with barriers that were 0.16 eV too low on average, and nearly 0.4 eV on ZnS, ZnTe and CdTe. The difference between two contacts on one III–V crystal was worse than predicting none, and so was that between two nitrides or other such compounds on Si or Ge. On Ge, counting a later comparison, six of the seven contacts that were calculated under 0.35 eV measure 0.49 to 0.60. The ordered alloys, InAs, GaSb, AlSb, AlP, BP, BAs, BeTe, CdSe, the polar faces of CdS, compound contacts on any of these but Si and Ge, hole barriers, interface energies and the effect of changing the face are unchecked.", "properties": {"electron barrier": {"bar": "missed, with an error in a change of 0.42 eV, against a bar of 0.40 and 1.50 for predicting no change, once two partly finished cases are counted", "least_change_taken_as_resolved": "0.45 eV"}}, "failed": {"a barrier's change between two contacts on one III–V crystal": "an error in a change of 0.22 eV, against a bar of 0.40 and 0.17 for predicting no change", "a barrier's change between two nitrides or other such compounds on Si or Ge": "an error in a change of 0.36 eV, against a bar of 0.40 and 0.26 for predicting no change"}}, "notes": ["with one cell, the barrier is that of the arrangement found, and another search could give a different one", "every interface is clean and at 0 K; the search lets the outer 3 to 4 Å of each crystal mix, which for a reactive metal can take up most or all of the contact, as that may be only 11 Å thick", "the search is short and can miss the lowest arrangement, and the barriers have no image lowering or band bending", "the k-mesh is shifted to leave out the zone's centre, so states at a band's very edge aren't sampled; a negative barrier means that the Fermi level lies in the band, and its size is rough", "VASP supplied the band edges' small steps from the k-mesh to the true extrema, and the spin–orbit shift"], "caution": "Some of these results are doubtful; see the notes after them.", "electron_barrier_eV": 0.82, "hole_barrier_eV": 1.44, "hse06_band_gap_eV": 2.26, "interface_energy_J_per_m2": 0.38, "values_are": "means over the cells", "cells_without_a_result": 0, "barrier_standard_error_eV": 0.34, "barrier_standard_error_is": "from the difference between a cell's two interfaces", "chemical_potentials_against_the_elements_eV": {"Al": -0.75, "P": -0.75, "La": -1.06, "Si": -0.53}, "cells": [{"contact_face": "(001)", "contact_strains_percent": [-1.1, -1.2], "area_angstrom2": 74.9, "formula": "Al40La25P46Si40", "electron_barrier_eV": 0.82, "hole_barrier_eV": 1.44, "interface_energy_J_per_m2": 0.38, "rough_electron_barriers_at_the_semiconductors_upper_and_lower_faces_from_the_field_in_its_middle_eV": [1.16, 0.47], "k_mesh": [4, 4, 1], "largest_force_eV_per_angstrom": 0.033, "relaxation_settled": true, "thickest_mixed_layer_angstrom": 0.0, "contact_atoms": 65, "contact_atoms_over_3.6_angstrom_from_the_semiconductors": 53, "structure_from_the_learned_potential": {"lattice_angstrom": [[3.869, 7.738, 0.0], [-7.738, 3.869, 0.0], [-0.378, 1.303, 44.031]], "species": ["Si", "Si", "Si", "Si", "Si", "Si", "Si", "Si", "La", "La", "La", "La", "P", "P", "P", "P", "P", "La", "Al", "Al", "Al", "Al", "Al", "P", "P", "P", "P", "P", "Al", "Al", "Al", "Al", "Al", "P", "P", "P", "P", "P", "Al", "Al", "Al", "Al", "Al", "P", "P", "P", "P", "P", "Al", "Al", "Al", "Al", "Al", "P", "P", "P", "P", "P", "Al", "Al", "Al", "Al", "Al", "P", "P", "P", "P", "P", "Al", "Al", "Al", "Al", "Al", "P", "P", "P", "P", "P", "Al", "Al", "Al", "Al", "Al", "P", "P", "P", "P", "P", "Al", "Al", "Al", "Al", "Al", "P", "P", "P", "P", "P", "P", "La", "La", "La", "La", "Si", "Si", "Si", "Si", "Si", "Si", "Si", "Si", "La", "La", "La", "La", "Si", "Si", "Si", "Si", "Si", "Si", "Si", "Si", "La", "La", "La", "La", "Si", "Si", "Si", "Si", "Si", "Si", "Si", "Si", "La", "La", "La", "La", "Si", "Si", "Si", "Si", "Si", "Si", "Si", "Si", "La", "La", "La", "La"], "cartesian_positions_angstrom": [[1.188, 4.563, -15.107], [3.087, 8.392, -14.989], [-2.754, 6.494, -15.074], [-0.781, 10.273, -14.925], [-0.849, 5.536, -13.987], [-4.644, 7.437, -13.883], [1.198, 9.319, -13.783], [-2.707, 11.303, -13.711], [0.143, 2.81, -12.843], [2.012, 6.36, -12.714], [-3.582, 4.524, -12.742], [-1.618, 8.182, -12.523], [-3.858, 8.742, -10.249], [0.003, 5.83, -10.612], [-3.995, 2.202, -10.433], [-3.856, 6.436, -10.24], [-0.021, 2.136, -10.113], [-2.71, 11.313, -10.677], [-2.06, 1.976, -8.985], [1.801, 5.706, -9.046], [-1.81, 5.836, -9.037], [-5.804, 6.016, -8.776], [-1.708, 9.401, -8.733], [1.948, 7.709, -7.667], [-1.984, 3.91, -7.602], [-1.838, 7.573, -7.396], [1.891, 3.982, -7.404], [-5.825, 3.846, -7.605], [0.113, 7.716, -6.125], [-3.877, 3.879, -6.182], [-3.854, 7.744, -6.12], [-0.025, 0.002, -6.196], [-0.09, 3.877, -6.139], [0.0, 9.673, -4.788], [-3.869, 5.804, -4.788], [-3.869, 9.673, -4.788], [0.0, 1.935, -4.788], [0.0, 5.804, -4.788], [1.935, 5.804, -3.42], [-1.935, 1.935, -3.42], [-1.935, 5.804, -3.42], [-1.935, 9.673, -3.42], [-5.804, 5.804, -3.42], [1.935, 7.738, -2.052], [-1.935, 3.869, -2.052], [-1.935, 7.738, -2.052], [-5.804, 3.869, -2.052], [1.935, 3.869, -2.052], [-3.869, 7.738, -0.684], [0.0, 0.0, -0.684], [0.0, 3.869, -0.684], [0.0, 7.738, -0.684], [-3.869, 3.869, -0.684], [-3.869, 9.673, 0.684], [0.0, 1.935, 0.684], [0.0, 5.804, 0.684], [-3.869, 1.935, 0.684], [-3.869, 5.804, 0.684], [-1.935, 5.804, 2.052], [-1.935, 9.673, 2.052], [-5.804, 5.804, 2.052], [1.935, 5.804, 2.052], [-1.935, 1.935, 2.052], [-1.935, 7.738, 3.42], [-5.804, 3.869, 3.42], [1.935, 3.869, 3.42], [1.935, 7.738, 3.42], [-1.935, 3.869, 3.42], [0.0, 3.869, 4.788], [0.0, 7.738, 4.788], [-3.869, 3.869, 4.788], [-3.869, 7.738, 4.788], [0.0, 0.0, 4.788], [0.015, 5.786, 6.156], [-3.836, 1.932, 6.172], [-3.87, 5.802, 6.132], [-3.882, 9.673, 6.165], [-0.037, 1.954, 6.158], [-5.819, 5.911, 7.475], [-1.937, 5.692, 7.501], [-1.921, 9.647, 7.506], [1.932, 5.826, 7.57], [-1.929, 1.936, 7.616], [-5.803, 3.955, 8.73], [-1.917, 7.624, 8.78], [1.916, 7.734, 9.008], [1.956, 3.913, 8.967], [-1.951, 3.85, 9.044], [-7.621, 3.814, 10.184], [-4.034, 3.984, 10.282], [-3.748, 7.632, 10.256], [-0.109, 7.609, 10.307], [0.041, 4.006, 10.403], [-0.836, 9.688, 11.374], [-3.081, 9.614, 11.454], [0.21, 1.856, 11.688], [-3.995, 5.833, 11.733], [0.185, 5.861, 11.938], [-1.589, 1.999, 12.961], [-2.127, 4.938, 13.789], [-5.911, 6.832, 13.819], [-0.246, 8.608, 13.943], [-4.22, 10.803, 13.89], [-5.071, 3.896, 14.963], [-3.126, 7.782, 15.119], [0.831, 5.802, 15.141], [-1.128, 2.036, 15.199], [-3.18, 2.971, 16.179], [-6.884, 4.86, 16.198], [-1.194, 6.76, 16.273], [-4.996, 8.768, 16.296], [-4.068, 5.835, 17.399], [-0.17, 3.935, 17.415], [-2.13, 9.711, 17.397], [1.731, 7.77, 17.43], [-5.014, 8.738, 18.641], [-1.17, 6.808, 18.622], [-6.983, 4.884, 18.567], [-3.083, 2.936, 18.551], [-5.988, 6.795, 19.718], [-2.138, 4.869, 19.713], [-4.048, 10.684, 19.717], [-0.199, 8.756, 19.713], [0.772, 5.843, 20.889], [-3.092, 7.774, 20.902], [-1.164, 1.974, 20.866], [-5.028, 3.906, 20.871], [-6.002, 6.795, 22.062], [-2.134, 4.863, 22.061], [-4.055, 10.689, 22.062], [-0.189, 8.754, 22.062], [-0.196, 3.898, 23.175], [-4.068, 5.831, 23.181], [1.748, 7.786, 23.173], [-2.122, 9.722, 23.18], [-6.956, 4.87, 24.371], [-3.098, 2.941, 24.372], [-5.025, 8.741, 24.34], [-1.164, 6.811, 24.35], [-0.187, 3.892, 25.522], [-4.075, 5.829, 25.532], [1.758, 7.78, 25.516], [-2.127, 9.723, 25.53], [-1.146, 1.959, 26.667], [-5.037, 3.901, 26.706], [0.783, 5.846, 26.591], [-3.109, 7.784, 26.608], [-2.143, 4.859, 27.804], [-6.0, 6.79, 27.846], [-0.196, 8.746, 27.826], [-4.046, 10.687, 27.86]]}, "structure_relaxed_in_r2scan": {"lattice_angstrom": [[3.869, 7.738, 0.0], [-7.738, 3.869, 0.0], [-0.415, 1.302, 43.908]], "species": ["Si", "Si", "Si", "Si", "Si", "Si", "Si", "Si", "La", "La", "La", "La", "P", "P", "P", "P", "P", "La", "Al", "Al", "Al", "Al", "Al", "P", "P", "P", "P", "P", "Al", "Al", "Al", "Al", "Al", "P", "P", "P", "P", "P", "Al", "Al", "Al", "Al", "Al", "P", "P", "P", "P", "P", "Al", "Al", "Al", "Al", "Al", "P", "P", "P", "P", "P", "Al", "Al", "Al", "Al", "Al", "P", "P", "P", "P", "P", "Al", "Al", "Al", "Al", "Al", "P", "P", "P", "P", "P", "Al", "Al", "Al", "Al", "Al", "P", "P", "P", "P", "P", "Al", "Al", "Al", "Al", "Al", "P", "P", "P", "P", "P", "P", "La", "La", "La", "La", "Si", "Si", "Si", "Si", "Si", "Si", "Si", "Si", "La", "La", "La", "La", "Si", "Si", "Si", "Si", "Si", "Si", "Si", "Si", "La", "La", "La", "La", "Si", "Si", "Si", "Si", "Si", "Si", "Si", "Si", "La", "La", "La", "La", "Si", "Si", "Si", "Si", "Si", "Si", "Si", "Si", "La", "La", "La", "La"], "cartesian_positions_angstrom": [[1.217, 4.557, -15.071], [3.126, 8.388, -14.988], [-2.722, 6.491, -15.04], [-0.747, 10.304, -14.949], [-0.801, 5.526, -14.024], [-4.616, 7.428, -13.912], [1.201, 9.335, -13.886], [-2.684, 11.284, -13.799], [0.141, 2.786, -12.856], [2.04, 6.32, -12.749], [-3.553, 4.537, -12.766], [-1.559, 8.2, -12.584], [-3.85, 8.744, -10.217], [0.008, 5.86, -10.574], [-3.987, 2.205, -10.394], [-3.88, 6.456, -10.228], [-0.037, 2.056, -10.113], [-2.657, 11.282, -10.784], [-2.067, 1.972, -8.968], [1.776, 5.716, -9.005], [-1.818, 5.841, -9.037], [-5.832, 6.011, -8.785], [-1.719, 9.421, -8.714], [1.937, 7.714, -7.64], [-1.982, 3.911, -7.599], [-1.853, 7.575, -7.399], [1.888, 3.974, -7.399], [-5.829, 3.852, -7.609], [0.101, 7.717, -6.127], [-3.879, 3.877, -6.189], [-3.86, 7.743, -6.124], [-0.027, 0.008, -6.199], [-0.094, 3.876, -6.143], [0.0, 9.673, -4.788], [-3.869, 5.804, -4.788], [-3.869, 9.673, -4.788], [0.0, 1.935, -4.788], [0.0, 5.804, -4.788], [1.935, 5.804, -3.42], [-1.935, 1.935, -3.42], [-1.935, 5.804, -3.42], [-1.935, 9.673, -3.42], [-5.804, 5.804, -3.42], [1.935, 7.738, -2.052], [-1.935, 3.869, -2.052], [-1.935, 7.738, -2.052], [-5.804, 3.869, -2.052], [1.935, 3.869, -2.052], [-3.869, 7.738, -0.684], [0.0, 0.0, -0.684], [0.0, 3.869, -0.684], [0.0, 7.738, -0.684], [-3.869, 3.869, -0.684], [-3.869, 9.673, 0.684], [0.0, 1.935, 0.684], [0.0, 5.804, 0.684], [-3.869, 1.935, 0.684], [-3.869, 5.804, 0.684], [-1.935, 5.804, 2.052], [-1.935, 9.673, 2.052], [-5.804, 5.804, 2.052], [1.935, 5.804, 2.052], [-1.935, 1.935, 2.052], [-1.935, 7.738, 3.42], [-5.804, 3.869, 3.42], [1.935, 3.869, 3.42], [1.935, 7.738, 3.42], [-1.935, 3.869, 3.42], [0.0, 3.869, 4.788], [0.0, 7.738, 4.788], [-3.869, 3.869, 4.788], [-3.869, 7.738, 4.788], [0.0, 0.0, 4.788], [0.014, 5.789, 6.16], [-3.841, 1.934, 6.175], [-3.875, 5.802, 6.138], [-3.88, 9.674, 6.167], [-0.036, 1.952, 6.162], [-5.822, 5.91, 7.492], [-1.94, 5.705, 7.508], [-1.924, 9.652, 7.517], [1.933, 5.823, 7.576], [-1.931, 1.936, 7.618], [-5.808, 3.954, 8.753], [-1.916, 7.635, 8.794], [1.92, 7.734, 9.005], [1.956, 3.916, 8.978], [-1.951, 3.856, 9.032], [-7.635, 3.816, 10.207], [-4.014, 3.997, 10.277], [-3.753, 7.642, 10.269], [-0.097, 7.606, 10.308], [0.031, 4.027, 10.406], [-0.807, 9.694, 11.361], [-3.043, 9.616, 11.466], [0.179, 1.892, 11.663], [-3.974, 5.835, 11.743], [0.196, 5.864, 11.936], [-1.54, 1.957, 13.041], [-2.12, 4.914, 13.788], [-5.914, 6.784, 13.83], [-0.253, 8.631, 13.948], [-4.21, 10.755, 13.917], [-5.058, 3.884, 15.066], [-3.128, 7.778, 15.193], [0.814, 5.81, 15.229], [-1.108, 2.006, 15.296], [-3.15, 2.958, 16.182], [-6.904, 4.84, 16.186], [-1.191, 6.775, 16.275], [-5.017, 8.746, 16.279], [-4.067, 5.838, 17.423], [-0.168, 3.934, 17.452], [-2.142, 9.699, 17.432], [1.728, 7.756, 17.46], [-5.016, 8.738, 18.637], [-1.168, 6.806, 18.628], [-6.967, 4.872, 18.57], [-3.086, 2.939, 18.56], [-5.99, 6.798, 19.703], [-2.134, 4.87, 19.707], [-4.052, 10.679, 19.706], [-0.192, 8.75, 19.705], [0.775, 5.842, 20.874], [-3.086, 7.774, 20.89], [-1.157, 1.975, 20.851], [-5.023, 3.906, 20.844], [-5.994, 6.796, 22.037], [-2.128, 4.874, 22.044], [-4.053, 10.684, 22.036], [-0.186, 8.756, 22.041], [-0.195, 3.897, 23.1], [-4.07, 5.827, 23.109], [1.748, 7.784, 23.094], [-2.122, 9.724, 23.108], [-6.96, 4.871, 24.274], [-3.093, 2.94, 24.28], [-5.028, 8.743, 24.254], [-1.159, 6.815, 24.266], [-0.18, 3.888, 25.437], [-4.081, 5.835, 25.449], [1.762, 7.776, 25.426], [-2.136, 9.726, 25.444], [-1.15, 1.958, 26.534], [-5.038, 3.903, 26.556], [0.785, 5.838, 26.486], [-3.103, 7.78, 26.502], [-2.14, 4.858, 27.682], [-6.005, 6.782, 27.72], [-0.188, 8.752, 27.69], [-4.038, 10.679, 27.732]]}}], "notes_on_the_results": {"notes": ["in cell 1 the two interfaces together are rich in the semiconductor's anions, as the search could choose among a face's endings and add atoms; a real contact with fewer to draw on could have another barrier", "the chemical potentials given are in the middle of the range that the two crystals allow; the search could add or remove atoms at those, as if from a reservoir, and the interface energy includes what that gained; had the two crystals been their only source, with pure elements left over, the same cells would give about 1.4 J/m², or less if those elements reacted in turn"]}, "run_times": ["structure search with the learned potential PET-MAD (151 atoms): 773 s on 16 vCPUs (AMD EPYC).", "r²SCAN relaxation in our DFT code (151 atoms): 108 s on 16 vCPUs (AMD EPYC).", "r²SCAN single point in our DFT code (151 atoms): 492 s on 16 vCPUs (AMD EPYC)."]}